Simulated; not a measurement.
{"step": "Si(CH3)(CHCH2)* → SiCH3* + CH2CH*", "face": "θ-CuAl₂(101)", "about": "Part of a network of reactions for the thermal atomic layer deposition of CuAl2 on itself. The slab was cut from the crystal at rev-vdW-DF2's lattice (a = 6.044, c = 4.870 Å), and is 6.3 Å thick, with its lowest 42% of atoms held and Al and Cu outermost. In rev-vdW-DF2 its surface energy is 20% above that of the lowest face that was tried, (001), at chemical potentials midway between those of the film's equilibria with its two neighbouring solids. In rev-vdW-DF2's tests of this slab with Cl, CO and an adatom, a finer k-mesh than the energies' moved an energy of adsorption by up to 0.03 eV (2.5%), a wider cell (where the site was the same) by 0.01 eV (1.1%), and more held layers by 0.11 eV (10.4%), where the percentages are of those energies' mean size. By rev-vdW-DF2's static energies this ending would take up more Al even at the film's Al-poor limit, so a lone fragment here binds to a face that would probably be partly covered. The film is taken to be this form of the crystal, though it may grow in another, or be amorphous.", "method": "Plane-wave PAW DFT in our DFT code. rev-vdW-DF2 made the structures and vibrations, from starts that learned potentials proposed, and r²SCAN+rVV10, optB88-vdW and RPBE are single points on those structures. optB88-vdW is close kin to rev-vdW-DF2, so their agreement shows little, and RPBE has no dispersion, so it binds large fragments too weakly. A star marks what is adsorbed. Each fragment is alone in its cell on a clean face, where a film that grows is crowded and rough. Energies are electronic, with no zero-point energy unless they say so. The slab is Al48Cu24, with its lowest 30 atoms held, in a cell of 1.41 nm² by 22.5 Å, with a dipole correction. Its k-mesh is 2×2 shifted for structures and 3×3 shifted for energies, which are extrapolated from a Gaussian smearing of 0.2 eV. Each energy had a search for lower electronic states. rev-vdW-DF2's also tested for a magnet, and the other methods have spin only where it found one. Wavenumbers are with the slab held still, so by the reduced mass the stretch of a bond to one of its atoms is too low, by up to about half where that atom is much the lighter. Reactants and products are each at their lowest found, and apart, from runs that aren't among those timed here. Atoms count as bonded within 1.22 times the sum of their covalent radii plus 0.1 Å, and hollows of different stacking aren't told apart.", "search": "The learned potential PET-MAD began 18 scans and 40 guesses with the bonds half made, and refined the lowest, which it also tried at 24 other places. Another learned potential climbed from 32 copies of the lowest tops. DFT tried 3 of the lowest paths, and a lower one may exist. Moves between sites and conformers are taken to be faster than the step. One calculator jumped between all these structures, which is the likely cause of any warning on its trajectory's energy.", "known_errors": ["Against 15 barriers of small molecules on Ru, Rh, Ir and NiAl, derived from measurements (three are those of functionals that match molecular beams, one of them RPBE), the mean absolute error was 0.41 eV (46% of the mean size) in rev-vdW-DF2, 0.50 (55%) in r²SCAN+rVV10, 0.35 (39%) in optB88-vdW and 0.16 (18%) in RPBE. On average rev-vdW-DF2 put the 7 from the gas 0.56 eV (77%) too low, the 5 splittings on the surface 0.29 eV (31%) too low and the 3 recombinations 0.28 eV (22%) too high. In rev-vdW-DF2, 29 differences between them of over 0.2 eV (0.87 on average) were 58% off, and 86% had the right sign. So rev-vdW-DF2 missed our pass mark (0.2 eV and 25%, with differences under 50% off and 85% right in sign). RPBE met it. Trends between faces are barely tested. No measured case had a halogen, a precursor or a large ligand, or was on Mo or a silicide.", "A random 162 steps were searched again on PET-MAD alone, about three times as hard and from another seed. In rev-vdW-DF2 its top was over 0.1 eV lower (about 14% of a typical barrier) in 24, and that much higher in 11. Only 10 of the lower ones were converged saddles that lead to the products, and those were at most 0.5 eV lower.", "As a test of the program alone, VASP made r²SCAN+rVV10 single points on the same structures for 1099 steps of smaller fragments without spin. Its barriers differed from our DFT code's by a mean 0.004 eV (0.6% of their mean size), and by at most 0.03."], "outcome": "The top is a saddle that was converged on DFT's forces, with a negative curvature along its mode. DFT relaxations from its two sides gave the structures before and after it. Those could stop at 0.05 eV/Å, so either may be a shelf and no true minimum.", "top_above_the_reactants_eV": {"rev-vdW-DF2": 0.63, "r²SCAN+rVV10": 0.68, "optB88-vdW": 0.68, "RPBE": 0.57, "range": "0.11 eV, 17% of their mean size (0.05 eV without RPBE)"}, "reaction_energy_eV": {"rev-vdW-DF2": -0.07, "r²SCAN+rVV10": -0.11, "optB88-vdW": -0.02, "RPBE": -0.32, "range": "0.30 eV, 231% of their mean size (0.09 eV without RPBE)", "signs": "too near zero to tell"}, "rates": {"about": "By transition-state theory, at kT/h over the highest in free energy of the top and the two sides, with no tunnelling, diffusion or count of equivalent paths. Where two fragments meet, a constant is per site, and is to be multiplied by both coverages. The adsorbate's atoms vibrate harmonically on a rigid slab, with imaginary modes and those under 50 cm⁻¹ raised to that, which understates the entropy of what is loosely bound.", "°C": [200, 300, 400], "forward": {"rev-vdW-DF2_zero_point_change_to_the_top_eV": -0.04, "rev-vdW-DF2_prefactor_over_the_top_at_300_°C_per_s": "1.6e+13", "log10_rate_constant_per_s": {"rev-vdW-DF2": [6.8, 8.0, 8.8], "r²SCAN+rVV10": [6.3, 7.5, 8.4], "optB88-vdW": [6.3, 7.6, 8.5], "RPBE": [7.5, 8.6, 9.3], "range": [1.2, 1.1, 0.9], "range_without_RPBE": [0.5, 0.5, 0.4]}}, "backward": {"rev-vdW-DF2_zero_point_change_to_the_top_eV": -0.05, "rev-vdW-DF2_prefactor_over_the_top_at_300_°C_per_s": "1.2e+12", "log10_rate_constant_per_s": {"rev-vdW-DF2": [5.2, 6.4, 7.2], "r²SCAN+rVV10": [4.2, 5.6, 6.5], "optB88-vdW": [5.2, 6.4, 7.2], "RPBE": [3.2, 4.7, 5.8], "range": [2.0, 1.7, 1.4], "range_without_RPBE": [1.0, 0.8, 0.7]}}}, "in_rev-vdW-DF2": {"apart": {"Si(CH3)(CHCH2)*": "C to 1 Al and 1 Cu; C to 1 Al; Si to 1 Al and 1 Cu", "SiCH3*": "Si to 5 Al and 1 Cu", "CH2CH*": "C to 1 Al and 1 Cu; C to 1 Cu"}, "along_the_path": {"before": {"eV_against_the_top_on_the_structures_mesh": -0.19, "parting_C4–Si6_Å": 1.97, "bonded": "C to 1 Al; C to 1 Al and 1 Cu; Si to 2 Al and 1 Cu"}, "top": {"eV_against_the_top_on_the_structures_mesh": 0.0, "parting_C4–Si6_Å": 2.53, "bonded": "C to 1 Al; C to 1 Al and 1 Cu; Si to 3 Al and 1 Cu"}, "after": {"eV_against_the_top_on_the_structures_mesh": -0.25, "parting_C4–Si6_Å": 3.61, "bonded": "C to 1 Al; C to 1 Al and 1 Cu; Si to 5 Al and 1 Cu"}}, "at_the_top": {"bonds_to_the_slab_Å": {"C1–Al(s)": [2.07], "C4–Al(s)": [2.04], "C4–Cu(s)": [2.1], "Si6–Cu(s)": [2.36], "Si6–Al(s)": [2.56, 2.58, 2.96]}, "own_bonds_Å": {"C1–C4": 1.5, "Si6–C7": 1.9}, "bader_charge_e": -1.73, "bader_charges_e": {"C1": -0.57, "C4": -0.85, "Si6": 0.28, "C7": -0.7}, "work_function_eV": {"clean": 4.6, "with_it": 4.22}, "d_band_centre_of_the_bonded_atoms_when_clean_eV": -3.3, "largest_move_of_a_slab_atom_Å": 0.83, "wavenumbers_cm-1": "86i 73 101 113 155 196 209 259 334 395 436 592 643 666 720 747 866 955 1013 1173 1212 1380 1390 1397 2910 2930 2936 3002 3016 3025", "structure_Å": "C1 0.00 0.00 1.52; H2 -0.17 -0.34 2.55; H3 1.08 0.13 1.33; C4 -0.89 1.10 1.04; H5 -1.73 1.28 1.74; Si6 -0.84 3.62 1.24; C7 -0.43 3.65 3.09; H8 0.51 3.12 3.26; H9 -1.23 3.15 3.67; H10 -0.33 4.68 3.45; Al(s) -0.55 -1.30 0.00; Al(s) -0.19 2.00 -0.66; Cu(s) -2.32 0.51 -0.38; Cu(s) 0.85 4.35 -0.25; Al(s) -0.63 6.33 0.04; Al(s) -3.06 3.28 0.02"}}, "doubts": ["Some of these results are doubtful; see the notes after them."], "notes_on_the_results": {"doubts": ["Si(CH3)(CHCH2)* moves an atom of the slab by 0.9 Å, so it doesn't simply lie on the face as that was cut.", "The top moves an atom of the slab by 0.83 Å, so it doesn't simply lie on the face as that was cut."]}, "run_times": ["a search for a fragment's poses with the learned potential PET-MAD (82 atoms): 432 s on 16 vCPUs (AMD EPYC).", "a search for a step's saddles with the learned potential PET-MAD (82 atoms): 674 s on 16 vCPUs (AMD EPYC).", "rev-vdW-DF2 search for a saddle and its ends in our DFT code, with the learned potential PET-MAD choosing the steps (82 atoms): 704 s on 16 vCPUs (Intel Xeon).", "rev-vdW-DF2 relaxation of a slab in our DFT code (72 atoms): 53 s on 16 vCPUs (Intel Xeon).", "rev-vdW-DF2 single point on a slab in our DFT code, with a search for lower electronic states, 3 runs (72 to 82 atoms): 18 to 276 s each on 16 vCPUs (AMD EPYC, Intel Xeon).", "r²SCAN+rVV10 single point on a slab in our DFT code, with a search for lower electronic states, 2 runs (72 to 82 atoms): 152 to 182 s each on 16 vCPUs (AMD EPYC, Intel Xeon).", "optB88-vdW single point on a slab in our DFT code, with a search for lower electronic states, 2 runs (72 to 82 atoms): 28 to 82 s each on 16 vCPUs (AMD EPYC, Intel Xeon).", "RPBE single point on a slab in our DFT code, with a search for lower electronic states, 2 runs (72 to 82 atoms): 21 to 32 s each on 16 vCPUs (AMD EPYC).", "searches for saddles and their ends with a learned potential, and not DFT (82 atoms): 22 s on one shared H100.", "rev-vdW-DF2 force constants of an adsorbate by finite differences in our DFT code, 2 runs (82 atoms): 482 to 735 s each on 16 vCPUs (Intel Xeon)."]}